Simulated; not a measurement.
{"material": "AlN with Mg on 4.17% of the cation sites and Ti on 4.17% of the cation sites, stress-free", "wanted": "its permittivity, stiffness and piezoelectric constants", "series": ["Wurtzites with 2 Mg on cation sites and 2 Ti on cation sites, in a cell of 48 formula units, stress-free: the host changes", "AlN with 2 X on cation sites and 2 Ti on cation sites, in a cell of 48 formula units, stress-free: the element X changes", "AlN with 2 Mg on cation sites and 2 X on cation sites, in a cell of 48 formula units, stress-free: the element X changes", "AlN with n Mg on cation sites and n Ti on cation sites, in a cell of 48 formula units, stress-free: the number n changes"], "method": "Plane-wave PAW DFT in our DFT code, at 0 K, in a neutral periodic cell of 48 formula units, Al44Mg2Ti2N48, with a smooth cutoff centred at 570 eV (510 in HSE06). Structures were searched with the learned potential PET-MAD, and relaxed on the forces of r²SCAN+rVV10. The cations are in one fixed quasi-random arrangement. The cell's a and c are relaxed, and it keeps its hexagonal shape. Values in r²SCAN, PBEsol, LDA and HSE06 are each relaxed again in that functional, on its own lattice. Gaps are between the last filled and the first empty level on four k-points that include Γ, after a search for lower electronic states. Optical permittivities and Born charges are by perturbation theory, on k-points that our DFT code refines. The ions' harmonic response, the stiffness and the Berry phases are by finite differences on the k-point (¼, ¼, ¼), and in HSE06 on those four points.", "definitions": "Permittivities are relative and at fixed strain, stiffnesses are at fixed field, and piezoelectric constants are the proper ones. All are those of one domain, with no part from moving walls, hopping defects or a change of phase. Axis 3 is c, from a cation to the anion that it bonds along c, and the tensors are averaged about it. d33f = e33/C33 and e31f = e31 − e33·C13/C33 are a clamped film's, kt² = e33²/(e33² + ε₀·ε33·C33), and the sound speed is the longitudinal one at open circuit. The effective polar frequency is that at which one vibration with all the Born charges' strength would give the ions' part of the permittivity. The shifts are means along axis 3, for a field or a strain along it, and linearity is tested only there. Coordinations are Hoppe's effective ones.", "known_errors": ["Mean errors of r²SCAN+rVV10 against measurements at room temperature, with marks that were set beforehand: undoped wurtzites' stiffness, 5% on 15 values (mark 10%); undoped wurtzites' piezoelectric constants, 17% on 6 values (mark 20%); undoped wurtzites' static permittivity, 8% on 5 values (mark 15%); AlScN's stiffness, 5% on 14 values (mark 10%) and 8% on 6 changes with doping (mark 50%); AlScN's piezoelectric constants e, 10% on 11 values (mark 20%) and 22% on 2 changes with doping (mark 50%); AlScN's piezoelectric constants d, 13% on 7 values (mark 30%); d33 in wurtzite alloys other than AlScN, 57% on 4 values (mark 30%), which misses; their gain in d33, 37% on 6 changes with doping (mark 50%); AlN alloys' coupling, 36% on 7 values (mark 30%) and 65% on 2 changes with doping (mark 50%), which misses; AlN alloys' sound speed, 6% on 5 values (mark 7%) and 20% on 3 changes with doping (mark 50%); AlN alloys' static permittivity, 19% on 8 values (mark 20%); wurtzites' optical permittivity, 12% on 11 values (mark 10%) and 37% on 5 changes with doping (mark 50%), which misses.", "For AlN and its alloys alone, the sizes were off by these amounts: static permittivity −35 to +15% (9 values); constants e −13 to +24% (14 values); constants d −22 to +28% (9 values); coupling −4 to +94% (7 values); stiffness −16 to +14% (19 values); optical permittivity −6 to −3% (3 values).", "Most alloys' measured values are films' or resonators', and laboratories differ by up to about half, so that error may not all be the method's. Strained films, GaN's piezoelectric constants and hosts other than AlN, GaN and ZnO weren't checked against measurements.", "Against denser k-meshes, in three alloys, the semilocal permittivities, stiffnesses and e33 moved by 0.2% at most, and the shears' e by under 2%.", "In 8 polar cells VASP, along our DFT code's patterns of shifts, differed on average by 12.6% in the ions' part of ε33, 1.2% in e33 and 0.3% in C33.", "In 12 nitride alloys, the standard deviation between two or three quasi-random arrangements was 0 to 8% in e33, 1 to 12% in d33f and 0 to 5% in ε33."], "phases": {"wurtzite": {"static_permittivity_33": {"r²SCAN+rVV10": 9.79, "r²SCAN": 9.81, "PBEsol": 10.51, "LDA": 10.24, "HSE06": 9.77}, "static_permittivity_11": {"r²SCAN+rVV10": 8.1, "r²SCAN": 8.13, "PBEsol": 8.64, "LDA": 8.44, "HSE06": 8.06}, "optical_permittivity_33": {"r²SCAN+rVV10": 4.6, "r²SCAN": 4.58, "PBEsol": 5.02, "LDA": 4.92, "HSE06": 4.48}, "optical_permittivity_11": {"r²SCAN+rVV10": 4.36, "r²SCAN": 4.35, "PBEsol": 4.74, "LDA": 4.65, "HSE06": 4.27}, "e33_C_per_m2": {"r²SCAN+rVV10": 1.61, "r²SCAN": 1.56, "PBEsol": 1.69, "LDA": 1.76, "HSE06": 1.62}, "e31_C_per_m2": {"r²SCAN+rVV10": -0.59, "r²SCAN": -0.57, "PBEsol": -0.63, "LDA": -0.66, "HSE06": -0.59}, "e15_C_per_m2": {"r²SCAN+rVV10": -0.29, "r²SCAN": -0.28, "PBEsol": -0.32, "LDA": -0.34, "HSE06": -0.29}, "d33_pm_per_V": {"r²SCAN+rVV10": 6.1, "r²SCAN": 5.9, "PBEsol": 7.3, "LDA": 7.3, "HSE06": 6.3}, "d31_pm_per_V": {"r²SCAN+rVV10": -2.4, "r²SCAN": -2.3, "PBEsol": -2.9, "LDA": -2.9, "HSE06": -2.5}, "d15_pm_per_V": {"r²SCAN+rVV10": -2.5, "r²SCAN": -2.4, "PBEsol": -3.0, "LDA": -3.0, "HSE06": -2.5}, "d33f_pm_per_V": {"r²SCAN+rVV10": 4.58, "r²SCAN": 4.44, "PBEsol": 5.25, "LDA": 5.25, "HSE06": 4.65}, "e31f_C_per_m2": {"r²SCAN+rVV10": -1.1, "r²SCAN": -1.05, "PBEsol": -1.21, "LDA": -1.27, "HSE06": -1.12}, "thickness_coupling_kt2_percent": {"r²SCAN+rVV10": 7.8, "r²SCAN": 7.4, "PBEsol": 8.7, "LDA": 9.2, "HSE06": 8.0}, "C33_GPa": {"r²SCAN+rVV10": 350, "r²SCAN": 350, "PBEsol": 321, "LDA": 336, "HSE06": 348}, "C11_GPa": {"r²SCAN+rVV10": 388, "r²SCAN": 386, "PBEsol": 359, "LDA": 377, "HSE06": 387}, "C12_GPa": {"r²SCAN+rVV10": 141, "r²SCAN": 138, "PBEsol": 137, "LDA": 145, "HSE06": 141}, "C13_GPa": {"r²SCAN+rVV10": 112, "r²SCAN": 110, "PBEsol": 111, "LDA": 118, "HSE06": 114}, "C44_GPa": {"r²SCAN+rVV10": 117, "r²SCAN": 118, "PBEsol": 106, "LDA": 111, "HSE06": 118}, "sound_speed_along_c_km_per_s": {"r²SCAN+rVV10": 10.74, "r²SCAN": 10.73, "PBEsol": 10.38, "LDA": 10.51, "HSE06": 10.71}, "gap_eV": {"r²SCAN+rVV10": 3.31, "r²SCAN": 3.31, "PBEsol": 2.91, "LDA": 2.92, "HSE06": 4.45}, "lattice_constants_A": {"r²SCAN+rVV10": [3.124, 4.98], "r²SCAN": [3.127, 4.988], "PBEsol": [3.133, 4.989], "LDA": [3.108, 4.948], "HSE06": [3.125, 4.976]}, "what_explains_them_in_r²SCAN+rVV10": {"c_over_a": 1.594, "mean_u": 0.3828, "least_and_most_buckling_of_a_column_A": [0.5, 0.61], "volume_per_cation_site_A3": 21.04, "density_g_per_cm3": 3.294, "by_element": {"Al": {"coordination": 4.0, "bond_A": 1.89, "bader_charge_e": 2.5, "born_charge_11_33_e": [2.56, 2.71], "shift_against_N_pm_per_MV_per_cm": 0.22, "shift_against_N_pm_per_percent_of_strain": 0.94}, "Mg": {"coordination": 4.0, "bond_A": 2.035, "bader_charge_e": 1.69, "born_charge_11_33_e": [1.83, 1.96], "shift_against_N_pm_per_MV_per_cm": 0.22, "shift_against_N_pm_per_percent_of_strain": 1.45}, "Ti": {"coordination": 4.0, "bond_A": 1.919, "bader_charge_e": 2.05, "born_charge_11_33_e": [3.17, 3.7], "shift_against_N_pm_per_MV_per_cm": 0.26, "shift_against_N_pm_per_percent_of_strain": 1.77}, "N": {"coordination": 4.0, "bond_A": 1.895, "bader_charge_e": -2.45, "born_charge_11_33_e": [-2.55, -2.72]}}, "effective_polar_frequency_11_33_per_cm": [666, 603], "ions'_part_of_the_permittivity_33": {"linear": 5.19, "between fields of ±1 MV/cm": 5.19}, "with_the_ions_clamped": {"e33_C_per_m2": -0.47, "C33_GPa": 453}, "ions'_part_of_e33_C_per_m2": {"linear": 2.07, "between strains of ±0.5%": 2.07}}}}, "changes": {"from": "AlN, stress-free", "the wurtzite phase's static permittivity along c": {"r²SCAN+rVV10": 0.64, "r²SCAN": 0.64, "PBEsol": 0.72, "LDA": 0.71, "HSE06": 0.62, "methods_agree_on_the_sign": "yes"}, "the wurtzite phase's e33, in C/m²": {"r²SCAN+rVV10": 0.1, "r²SCAN": 0.1, "PBEsol": 0.1, "LDA": 0.12, "HSE06": 0.09, "methods_agree_on_the_sign": "yes"}, "the wurtzite phase's d33 with its plane clamped, in pm/V": {"r²SCAN+rVV10": 0.66, "r²SCAN": 0.63, "PBEsol": 0.77, "LDA": 0.82, "HSE06": 0.63, "methods_agree_on_the_sign": "yes"}, "the wurtzite phase's thickness coupling kt², in %": {"r²SCAN+rVV10": 1.0, "r²SCAN": 1.0, "PBEsol": 1.1, "LDA": 1.3, "HSE06": 0.9, "methods_agree_on_the_sign": "yes"}, "the wurtzite phase's C33, in GPa": {"r²SCAN+rVV10": -34, "r²SCAN": -34, "PBEsol": -33, "LDA": -35, "HSE06": -33, "methods_agree_on_the_sign": "yes"}}, "r²SCAN+rVV10_structure_of_the_wurtzite_phase": {"cell_A": [[9.371, 0.0, 0.0], [0.0, 10.821, 0.0], [0.0, 0.0, 9.961]], "fractional_positions": {"Al": "0.0000 0.0008 0.0000; 0.1668 0.2498 0.9991; 0.0005 0.1666 0.2501; 0.1642 0.4151 0.2476; 0.0003 0.9995 0.5002; 0.1667 0.2478 0.5009; 0.0000 0.1668 0.7499; 0.1641 0.4157 0.7507; 0.9997 0.4998 0.9992; 0.1657 0.7502 0.9995; 0.0030 0.6656 0.2516; 0.1651 0.9170 0.2507; 0.9960 0.4999 0.5030; 0.1620 0.7533 0.5017; 0.9998 0.6663 0.7501; 0.1663 0.9179 0.7523; 0.3329 0.0003 0.9986; 0.5002 0.2499 0.0006; 0.3325 0.1676 0.2503; 0.4994 0.4128 0.2469; 0.5000 0.2455 0.5013; 0.3345 0.1639 0.7509; 0.3338 0.4996 0.0023; 0.4990 0.7505 0.9958; 0.3298 0.6680 0.2486; 0.5004 0.9202 0.2513; 0.5017 0.7541 0.5023; 0.3312 0.6697 0.7497; 0.4993 0.9182 0.7513; 0.6672 0.0004 0.9996; 0.8332 0.2491 0.9993; 0.6673 0.1659 0.2503; 0.8367 0.4135 0.2509; 0.6675 0.9991 0.5007; 0.8333 0.2482 0.5009; 0.6656 0.1649 0.7493; 0.8335 0.4165 0.7503; 0.6665 0.4984 0.9974; 0.8351 0.7515 0.9966; 0.8346 0.9210 0.2518; 0.6719 0.4984 0.5033; 0.8360 0.7526 0.5017; 0.6690 0.6670 0.7503; 0.8343 0.9180 0.7501", "Mg": "0.3327 0.0008 0.4993; 0.5016 0.4147 0.7496", "Ti": "0.3318 0.5002 0.4956; 0.6672 0.6675 0.2466", "N": "0.9995 0.0013 0.1900; 0.1652 0.2506 0.1894; 0.9997 0.1664 0.4411; 0.1602 0.4165 0.4396; 0.9999 0.0008 0.6917; 0.1667 0.2503 0.6919; 0.0000 0.1670 0.9407; 0.1671 0.4176 0.9418; 0.9994 0.5004 0.1906; 0.1658 0.7493 0.1900; 0.9984 0.6645 0.4420; 0.1546 0.9113 0.4367; 0.9999 0.4996 0.6925; 0.1646 0.7513 0.6921; 0.9996 0.6662 0.9412; 0.1648 0.9158 0.9439; 0.3327 0.9999 0.1916; 0.5013 0.2479 0.1916; 0.3322 0.1793 0.4358; 0.5059 0.4164 0.4408; 0.3320 0.9977 0.7048; 0.5000 0.2381 0.6876; 0.3332 0.1677 0.9434; 0.4994 0.4173 0.9552; 0.3321 0.5005 0.1968; 0.4966 0.7506 0.1890; 0.3331 0.6716 0.4402; 0.5119 0.9116 0.4369; 0.3213 0.5064 0.6835; 0.5007 0.7494 0.6925; 0.3326 0.6661 0.9412; 0.5013 0.9161 0.9433; 0.6679 0.9999 0.1899; 0.8338 0.2494 0.1906; 0.6684 0.1655 0.4402; 0.8343 0.4148 0.4403; 0.6681 0.9979 0.6919; 0.8332 0.2499 0.6916; 0.6670 0.1664 0.9411; 0.8337 0.4162 0.9420; 0.6689 0.4979 0.1923; 0.8373 0.7522 0.1906; 0.6682 0.6659 0.4397; 0.8338 0.9169 0.4413; 0.6784 0.5064 0.6886; 0.8346 0.7517 0.6919; 0.6676 0.6669 0.9443; 0.8339 0.9170 0.9413"}}, "run_times": ["one phase's search with PET-MAD, and its r²SCAN+rVV10 relaxations in our DFT code, 2 runs (96 atoms): 141 to 144 s each on 8 vCPUs (AMD EPYC).", "r²SCAN+rVV10 relaxations and responses to fields and strains, for 1 phase, in our DFT code (96 atoms): 675 s on 16 vCPUs (AMD EPYC).", "the phases relaxed again in r²SCAN, in our DFT code, with steps from PET-MAD (96 atoms): 58 s on 8 vCPUs (AMD EPYC).", "r²SCAN relaxations and responses to fields and strains, for 1 phase, in our DFT code (96 atoms): 394 s on 16 vCPUs (AMD EPYC).", "the phases relaxed again in PBEsol, in our DFT code, with steps from PET-MAD (96 atoms): 37 s on 8 vCPUs (AMD EPYC).", "PBEsol relaxations and responses to fields and strains, for 1 phase, in our DFT code (96 atoms): 306 s on 16 vCPUs (AMD EPYC).", "the phases relaxed again in LDA, in our DFT code, with steps from PET-MAD (96 atoms): 43 s on 8 vCPUs (AMD EPYC).", "LDA relaxations and responses to fields and strains, for 1 phase, in our DFT code (96 atoms): 466 s on 16 vCPUs (AMD EPYC).", "HSE06 relaxations and responses to fields and strains, for 1 phase, in our DFT code (96 atoms): 116 s on one H100."]}